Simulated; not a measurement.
{"formula": "InCrSe2", "space_group": "R-3m", "property": "band gap", "method": {"name": "HSE06, without phonons or spin–orbit coupling", "program": "dft", "known_error": "In our tests HSE06 left no gap in two magnets that are measured to have one of about 1 eV or more."}, "notes": ["The calculation keeps the crystal's symmetry, so it could miss a gap that needs orbitals or charges to order, or atoms to pair.", "The remaining notes are on the crystal's structure and ground state.", "Without a U, r²SCAN can turn an insulating sulfide or selenide with moments into a metal, as r²SCAN did GaV₄S₈ in our tests, though most such metals had no gap in HSE06 either.", "r²SCAN can give a metal moments that are too large, or that the real one lacks, and can choose the wrong order."], "caution": "The crystal's structure or ground state is in some doubt; see the notes after the results.", "values": {"band_gap_eV": 0.0}, "structure": {"cell": {"a": 3.517, "c": 26.532}, "sites": [["In", "3a", 0, 0, 0], ["Cr", "3b", 0, 0, 0.5], ["Se", "6c", 0, 0, 0.112]], "relaxed_in": "r²SCAN", "starting_structure": "a calculated one from the Alexandria database"}, "ground_state": {"method": "r²SCAN", "program": "dft", "energy_above_hull_meV_per_atom": 126, "band_gap_eV": 0.0, "magnetic_order": "antiferromagnetic", "kind_of_order_is_decided_in_this_method": false}, "notes_on_the_results": {"notes": ["The remaining notes are on the crystal's structure and ground state.", "The magnetic order is undecided, since the lowest states are too close to rank with confidence.", "In its magnetic order, a distortion strains the crystal by up to 1.3% and shifts atoms by up to 0.06 Å, which is averaged out in the structure that is given."]}, "run_times": {"this_property": ["HSE06 single point with band energies, 2 runs (16 atoms, 60 k-points, bands at 8 k-points, spin-polarised): 2.1 to 2.4 min each on 32 vCPUs (Intel Xeon).", "PBEsol+U single point, 6 runs (16 atoms, 10 k-points, spin-polarised): 14 to 23 s each on 4 vCPUs (Intel Xeon), summing to 1.8 min.", "PBEsol+U search for the lowest filling of the orbitals (16 atoms, 10 k-points, spin-polarised, light settings): 28 s on 4 vCPUs (Intel Xeon).", "Together these used 2.5 vCPU-hours."]}}